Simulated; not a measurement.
{"film": "Ru", "face": "Ru(0001)", "precursor": "Ru(CH2CHCHCH2)(CO)3", "co_reactants": ["HCHO"], "about": "A calculated cycle of thermal atomic layer deposition (ALD), in growth on one face of the film itself, so it says nothing of nucleation on another material. Its values are calculated, and use a measurement only where they say so. The precursor and the process may never have been tried, and volatility wasn't calculated. * marks an adsorbed species, (g) a gas and (s) a solid. Formulas show which atoms are joined, and no multiple bonds.", "caveat": "In rev-vdW-DF2's tests of this slab with Cl, CO and an adatom, a finer k-mesh than the energies' moved an energy of adsorption by up to 0.01 eV (0.5%), a wider cell (where the site was the same) by 0.01 eV (0.6%), and more held layers by 0.07 eV (3.3%), where the percentages are of those energies' mean size.", "series": ["Thermal ALD on Ru(0001) with HCHO, in which the metal's precursor changes", "Thermal ALD on Ru(0001) from Ru(CH2CHCHCH2)(CO)3, in which the co-reactant changes", "Thermal ALD from Ru(CH2CHCHCH2)(CO)3 and HCHO, in which the film or its face changes"], "conditions": "Ru(CH2CHCHCH2)(CO)3 at 10 Pa for 2 s, then HCHO at 100 Pa for 10 s, each followed by 5 s in vacuum.", "method": {"slab": "The slab was cut from the crystal at rev-vdW-DF2's lattice (a = 2.711, c = 4.276 Å), and is 6.4 Å thick, with its lowest 50% of atoms held.", "dft": "Plane-wave PAW DFT in our DFT code. Each adsorbed fragment and each step was calculated alone on a slab about 11 to 14 Å wide. Learned potentials proposed poses and paths, and rev-vdW-DF2 gave the structures and the adsorbates' harmonic vibrations. r²SCAN+rVV10, optB88-vdW and RPBE are single points on those. optB88-vdW is close kin to rev-vdW-DF2, so their agreement shows little. RPBE has no dispersion, and can leave a molecule unbound on those structures, which acts as a false barrier to its landing, so its kinetics means little for bulky precursors.", "network": "The steps were listed by rule: the loss of each ligand, the scissions of small fragments, chosen transfers of H and of ligands, and the ways to volatile products. A step outside that list may be faster. A metal complex or silane that any of our cycles doses is taken only in the pose in which it lands, even where a step makes it on the face. Some have a form that is lower by 0.2 to about 2 eV, so such a step can be far too slow. A larger ligand breaks down only by the one or two routes that a rough search with the learned potential PET-MAD found easiest, and takes H in one order. That choice matters: for one Ru precursor, adding other cycles' carbon fragments cut the growth 7 to 600 times, and the precursor's own deposition thousands of times.", "rates": "Harmonic transition-state theory, on the adsorbates' own modes less a saddle's lowest, with those under 50 cm⁻¹ raised to that, and ideal gases with their full entropy. There's no tunnelling, and equivalent paths count once. Diffusion and a molecule's landing in its adsorbed state are assumed to have no barrier. An atom joins or leaves a solid, with no barrier, as a bare adatom. On a flat face a lone one usually lies well above the solid, so the last ligand may leave more easily at a real step or island. A metal atom can also do so with one of the face's O, as at a kink, and in a further run with one halogen. Either can give etching, which may or may not be real. Where DFT's layers of a compound film's own elements, or of Al or Zn, gather into islands, atoms also pass straight between those and the solids, which can speed etching as well as growth, though a step's values are a lone adatom's. Other atoms first have to leave theirs.", "simulation": "Our own mean-field rate equations, with 15 sites a nm² and nothing fitted to measurements, ran from the clean face for up to 100 cycles. Residues can go on building up for thousands, so even a growth that isn't marked as still changing may later fall, or stop. By-products never return, one with a metal, Si or B but no C or H leaves no faster than its vapour pressure in that functional allows (where it isn't also a reactant, and the calculated solids and 100 Pa of O2 can make it up; RPBE's is often many powers of ten above the others', and can give false etching), and the face keeps its structure. In a cycle, residues stay on top and block the face, and a solid that their chemical potentials favour is only noted. The precursor was also run by itself, on the steps that all its cycles on this face share, and once more with its metal's carbides, nitrides, oxides and phosphides free to grow and one atomic layer of the film within reach. Any carbon of its own can also become graphite, with no barrier, in a third such run, and in no other. In those three its own O, and its N except on a nitride, are crowded as its other fragments are. No other solid has a surface of its own, so the model can miss the growth of an oxide that ends a real window. The cycles ended sooner only where they repeated exactly, or were very slow to integrate. Any others are marked as still changing if their deposit varied by over 5% plus 0.005 atoms a nm² in the last 30, unless they swing. A swing's mean can depend on the time steps. Bare foreign adatoms that are under 1e-20 a site name no solid, unless the face also holds islands of them, or bare carbon chains.", "crowding": "A fragment's binding weakens as in DFT's layers of it, or of one with the same two or more atoms other than H, and steeply beyond the densest, which a small cell can make too sharp for a large ligand. Any other, and NH3, is raised by the layer's spreading pressure times its van der Waals footprint, and if it's volatile by at most its binding. Any attraction in DFT's layers is left out, unless single atoms gather into islands. A gas with a calculated vapour pressure counts as volatile above 1e-4 Pa, a sharp switch that can itself start or stop the growth. Only this cycle's own layers lend their curves, so another cycle on this face may crowd the same fragment differently. A molecule that may lie on top of the layer takes almost no room, so one that evaporates slowly can pile up past a layer. A metal complex's saddle is raised as its reactants are, and any other by the mean of its two sides. There are no hydrogen bonds between unlike species, so NH3 and H2O are hindered too much. In 5678 of our rev-vdW-DF2 calculations of a fragment or a saddle in a layer of another, made after this rule was chosen, the mean rise was 0.52 eV, and 0.80 eV by this rule, whose mean error was 0.50 eV (77% of the rises' mean size). 40% of those layers were of O, CO, Cl or F, and 75% on pure metals. A full layer can jam, since a step's products need their whole size in it, which can give a false lack of growth. Growth can be very sensitive to those sizes: making one residue 7% smaller cut one cycle's a hundredfold, and giving fragments that differ only in H their own sizes, in place of one, moved some onsets by over 200 K, in several functionals alike. The model also assumes that H crowds only H, that bare metal atoms crowd only each other, that a co-reactant's own O, N, halogen, Si, B, Al or Zn species crowd only each other (but for O beside a halide or oxide precursor), and that all the rest crowd each other. In DFT's layers those groups do crowd each other. The assumption stands in for a real layer's defects and for reactions on top of it, so the groups' amounts can add up to more than a real face holds. One further run has a single group. Where a layer was calculated in two cells, and its lone fragment binds more strongly in the wider one than in the narrower, that gain is left out, as is any smaller repulsion."}, "checks_against_measurements": ["This model missed our pass mark against published processes (70% of each outcome right, and temperatures within 50 K, better than guessing their median and 75% in order). So did an earlier version, whose cases guided its changes. It ran at its own doses, on flat faces, and is fitted to no case, but wasn't built blind to any. Growth counted, self-limited or not, at any temperature that the paper tried, unless one foreign solid stayed favoured. The figures are rev-vdW-DF2's. Its new cases are too few for a pass. Of 6 processes that grew the metal, it grew it in 3, but all of those are just old cases with one more dose. In 6 that grew an oxide or a nitride, it grew no metal, but nothing else either. For 7 precursors, its temperatures of decomposition were a mean 219 K from the published ones (42% of the absolute temperature; +162 K with its sign), or 120 K (23%; +40 K) if their carbon can become graphite, against 85 K for guessing their median. Many of the published ones are only upper bounds, and one is disputed. On the old cases, which are no test of the changes, it grew the metal in 19 of the 24 that did (RPBE in 4, and rev-vdW-DF2 in 2 if every adsorbate crowds every other), and wrongly in 3 of the 11 that didn't. It was off by 78 K (16%; +58 K) in 18 lowest reported temperatures of growth, against 47 K for guessing, and by 267 K (50%; +255 K) in 8 of decomposition, or 126 K (24%; +37 K) with graphite, against 86 K. Temperatures outside 50 to 650 °C count as those ends, and without graphite 9 of the 15 precursors didn't decompose below 650 °C. Most of the processes that grew the metal burn the ligands of Ru, Rh or Ir, and none confirms the model's growth from a chloride, or of a silicide or an aluminide.", "Against the tabulated enthalpies of 26 whole reactions of 12 precursors (halides, carbonyls and RuO₄), for each molecule of precursor, the mean absolute error was 1.57 eV (47% of the mean size) in rev-vdW-DF2, 1.59 (47%) in r²SCAN+rVV10, 1.94 (57%) in optB88-vdW and 1.76 (52%) in RPBE. Every one was too far uphill in every method, so the methods' spread doesn't show this error. VASP repeated three of them in all but RPBE, and was a further 0.05 to 0.36 eV uphill (2% to 13% of the error). In rev-vdW-DF2, 93 differences between them of over 0.3 eV (5.1 on average) were 15% off, and 95% had the right sign. So rev-vdW-DF2 missed our pass mark (0.5 eV and 15%). For 3 that burn two precursors' ligands, the mean absolute error was 5.53 eV (8.9% of the mean size) in rev-vdW-DF2, 4.46 (7.1%) in r²SCAN+rVV10, 5.67 (9.1%) in optB88-vdW and 4.88 (7.8%) in RPBE. So rev-vdW-DF2 missed our pass mark (the same).", "Against 15 barriers of small molecules on Ru, Rh, Ir and NiAl, derived from measurements (three are those of functionals that match molecular beams, one of them RPBE), the mean absolute error was 0.41 eV (46% of the mean size) in rev-vdW-DF2, 0.50 (55%) in r²SCAN+rVV10, 0.35 (39%) in optB88-vdW and 0.16 (18%) in RPBE. On average rev-vdW-DF2 put the 7 from the gas 0.56 eV (77%) too low, the 5 splittings on the surface 0.29 eV (31%) too low and the 3 recombinations 0.28 eV (22%) too high. In rev-vdW-DF2, 29 differences between them of over 0.2 eV (0.87 on average) were 58% off, and 86% had the right sign. So rev-vdW-DF2 missed our pass mark (0.2 eV and 25%, with differences under 50% off and 85% right in sign). RPBE met it. Trends between faces are barely tested. No measured case had a halogen, a precursor or a large ligand, or was on Mo or a silicide.", "Against 9 binding energies of H, O and small molecules on Ru, Rh and Ir, derived from measurements, the mean absolute error was 0.33 eV (29% of the mean size) in rev-vdW-DF2, 0.49 (43%) in r²SCAN+rVV10, 0.33 (29%) in optB88-vdW and 0.29 (25%) in RPBE. In rev-vdW-DF2, all of them were too strong. RPBE's error is mostly that of NH₃ and two alkanes, which it binds too weakly or not at all. In rev-vdW-DF2, 7 differences between them of over 0.2 eV (0.61 on average) were 25% off, and 100% had the right sign. So rev-vdW-DF2 missed our pass mark (0.2 eV and 25%, with differences under 50% off and 85% right in sign). Trends between faces are barely tested. No measured case had a halogen, a precursor or a large ligand, or was on Mo or a compound."], "this_network": {"fragments": 59, "steps": {"with a saddle": 83, "with no saddle on their lowest proposed path": 2, "with an estimated top": 1}, "layers": 11}, "how_steps_are_given": "Each functional's list is the reaction energy and the barrier (electronic, in eV), and log10 of the rate constant per second at 200, 300 and 400 °C. All are for the bare face, and count from reactants that lie apart, so crowding changes them. A rate is the constant times each reactant's coverage, and a landing's is for one site at its dose's pressure. The bonds and the prefactor are rev-vdW-DF2's, and the prefactor goes with the electronic barrier at 300 °C. The lists of fastest steps rank only scissions, chosen transfers and desorption, and not additions or most other reverse steps, which may be faster.", "cycle": {"simulation": "rev-vdW-DF2's at 450 °C", "outcome": "self-limited growth, with solid C favoured", "its last cycle's balance for each Ru atom, to two figures, without traces but with side reactions, which an endless supply of gas can make huge": "Ru(CH2CHCHCH2)(CO)3(g) + 360000 HCHO(g) → Ru(s) + 6 CO2(g) + 5 C2H2(g) + 360000 CO(g) + 360000 H2(g) + 0.076 H2O(g)", "route": "One closed route along that cycle's net flows, for one unit of Ru. Others run beside it, so its net reaction needn't be the balance.", "net": {"reaction": "Ru(CH2CHCHCH2)(CO)3(g) + 4 HCHO(g) → Ru(s) + 2 C2H2(g) + 7 CO(g) + 5 H2(g)", "electronic energy, and free energy at 200, 300 and 400 °C with each gas at 1 bar, in eV": {"rev-vdW-DF2": [8.67, 1.58, 0.35, -0.88], "r²SCAN+rVV10": [9.34, 2.25, 1.02, -0.21], "optB88-vdW": [8.31, 1.22, -0.01, -1.24], "RPBE": [7.84, 0.75, -0.48, -1.71]}, "agreement": "The functionals disagree on the sign at 300 °C, where they differ by up to 1.50 eV, or 323% of its mean size.", "by_other_methods": {"about": "Enthalpy at 298 K, partly from measurement. The gases and the solid's free atoms are in each method, in Gaussians, with rev-vdW-DF2's vibrations. The atoms condense by their elements' measured enthalpies of sublimation (CRC Handbook, 2000), and a compound forms from its elements in rev-vdW-DF2. It has no spin–orbit coupling, whose lowering of a heavy atom would put deposition further downhill. No rate or simulation uses it. Against the tabulated enthalpies of 12 reductions of gaseous halides and oxides by H₂, the mean absolute error was 0.46 eV (20% of the mean size) in ωB97M-V, 0.55 (23%) in ωB97M(2) and 0.35 (15%) in CCSD(T). So ωB97M-V missed our pass mark (0.5 eV and 15%). On the 26 reactions by which the slabs' methods were checked, the mean absolute error was 0.72 eV (21% of the mean size) in ωB97M-V, 0.85 (25%) in ωB97M(2) and 0.32 (9.4%) in CCSD(T). On the 3 that burn ligands, the mean absolute error was 1.68 eV (2.7% of the mean size) in ωB97M-V, 1.68 (2.7%) in ωB97M(2) and 0.32 (2.1%) in CCSD(T) (on the 1 that gave a value). No scored case had Rh or Ir.", "enthalpy_at_25_°C_eV": {"CCSD(T)": 5.32, "ωB97M-V": 5.16, "ωB97M(2)": 5.91}}}, "doses": [{"dose": "Ru(CH2CHCHCH2)(CO)3", "sum": "Ru(CH2CHCHCH2)(CO)3(g) + O* → Ru(s) + CCHC* + 4 CO(g) + 5/2 H2(g)", "steps": [{"step": "Ru(CH2CHCHCH2)(CO)3(g) → Ru(CH2CHCHCH2)(CO)3*", "rev-vdW-DF2": [-4.23, 0.0, 3.7, 3.7, 3.6], "r²SCAN+rVV10": [-4.88, 0.0, 3.7, 3.7, 3.6], "optB88-vdW": [-4.0, 0.0, 3.7, 3.7, 3.6], "RPBE": [-1.61, 0.0, 3.7, 3.7, 3.6]}, {"step": "Ru(CH2CHCHCH2)(CO)3* → Ru(CH2CHCHCH)(CO)3* + H*", "rev-vdW-DF2": [-0.32, 0.29, 11.2, 11.6, 11.8], "r²SCAN+rVV10": [-0.36, 0.3, 11.1, 11.5, 11.8], "optB88-vdW": [-0.26, 0.34, 10.7, 11.1, 11.4], "RPBE": [-0.28, 0.33, 10.8, 11.3, 11.6], "bonds_at_the_saddle": "C–H 1.58 Å", "log10_prefactor": 14.1}, {"step": "Ru(CH2CHCHCH)(CO)3* → Ru(CO)3* + CH2CHCHCH*", "rev-vdW-DF2": [-0.12, 0.56, 7.6, 8.8, 9.6], "r²SCAN+rVV10": [-0.13, 0.67, 6.5, 7.8, 8.7], "optB88-vdW": [-0.06, 0.49, 8.3, 9.4, 10.1], "RPBE": [-0.17, 0.18, 11.7, 12.1, 12.4], "bonds_at_the_saddle": "Ru–C 2.83 Å", "log10_prefactor": 13.7}, {"step": "Ru(CO)3* → Ru(CO)2* + CO*", "note": "Its top isn't a converged saddle, but is held where a learned potential's was.", "rev-vdW-DF2": [-0.11, 0.21, 11.0, 11.3, 11.6], "r²SCAN+rVV10": [-0.18, 0.24, 10.7, 11.1, 11.4], "optB88-vdW": [-0.08, 0.23, 10.8, 11.2, 11.5], "RPBE": [-0.05, 0.26, 10.4, 10.9, 11.2], "log10_prefactor": 13.2}, {"step": "CH2CHCHCH* → CHCHCHCH* + H*", "rev-vdW-DF2": [-0.45, 0.32, 10.6, 10.9, 11.2], "r²SCAN+rVV10": [-0.52, 0.28, 11.0, 11.2, 11.4], "optB88-vdW": [-0.28, 0.48, 8.9, 9.5, 10.0], "RPBE": [-0.29, 0.47, 9.0, 9.6, 10.0], "bonds_at_the_saddle": "C–H 1.46 Å", "log10_prefactor": 13.7}, {"step": "Ru(CO)2* → Ru(CO)* + CO*", "rev-vdW-DF2": [0.18, 0.41, 9.1, 9.9, 10.5], "r²SCAN+rVV10": [0.25, 0.51, 8.0, 9.0, 9.7], "optB88-vdW": [0.07, 0.33, 10.0, 10.6, 11.1], "RPBE": [-0.23, 0.13, 12.1, 12.4, 12.6], "bonds_at_the_saddle": "Ru–O 3.27 Å", "log10_prefactor": 13.5}, {"step": "CHCHCHCH* → CHCHCHC* + H*", "rev-vdW-DF2": [-0.36, 0.24, 11.6, 11.9, 12.1], "r²SCAN+rVV10": [-0.41, 0.23, 11.7, 12.0, 12.2], "optB88-vdW": [-0.34, 0.26, 11.3, 11.7, 11.9], "RPBE": [-0.34, 0.25, 11.4, 11.8, 12.0], "bonds_at_the_saddle": "C–H 1.58 Å", "log10_prefactor": 14.0}, {"step": "CHCHCHC* → CHCHC* + CH*", "rev-vdW-DF2": [-0.01, 0.83, 4.5, 6.0, 7.0], "r²SCAN+rVV10": [-0.1, 0.87, 4.0, 5.6, 6.7], "optB88-vdW": [-0.03, 0.85, 4.3, 5.8, 6.9], "RPBE": [0.0, 0.84, 4.3, 5.9, 7.0], "bonds_at_the_saddle": "C–C 1.91 Å", "log10_prefactor": 13.3}, {"step": "CHCHC* → CCHC* + H*", "rev-vdW-DF2": [0.09, 0.65, 7.6, 8.6, 9.3], "r²SCAN+rVV10": [0.06, 0.66, 7.5, 8.5, 9.2], "optB88-vdW": [0.17, 0.73, 6.7, 7.9, 8.7], "RPBE": [0.14, 0.7, 7.0, 8.1, 8.9], "bonds_at_the_saddle": "C–H 1.67 Å", "log10_prefactor": 14.3}, {"step": "Ru(CO)* → Ru* + CO*", "rev-vdW-DF2": [-0.19, 0.27, 10.0, 10.5, 10.9], "r²SCAN+rVV10": [-0.21, 0.27, 9.9, 10.5, 10.8], "optB88-vdW": [-0.22, 0.26, 10.1, 10.5, 10.9], "RPBE": [-0.22, 0.31, 9.6, 10.2, 10.6], "bonds_at_the_saddle": "Ru–C 2.84 Å", "log10_prefactor": 12.9}, {"step": "Ru* → Ru(s)", "reaction_energy_eV": {"rev-vdW-DF2": -1.34, "r²SCAN+rVV10": -1.37, "optB88-vdW": -1.26, "RPBE": -1.24}}, {"step": "CO* → CO(g)", "times": "4", "rev-vdW-DF2": [2.03, 2.03, -5.3, -1.7, 0.8], "r²SCAN+rVV10": [2.22, 2.22, -7.3, -3.4, -0.6], "optB88-vdW": [1.99, 1.99, -4.8, -1.3, 1.1], "RPBE": [1.65, 1.65, -1.2, 1.7, 3.7], "log10_prefactor": 16.2}, {"step": "2 H* → H2*, with no saddle by assumption", "times": "5/2", "note": "Many starts of H2* fell apart as they relaxed on the learned potential PET-MAD, so the simulation lets it split and rejoin with no saddle, beside any path that has one. DFT didn't test that.", "reaction_energy_eV": {"rev-vdW-DF2": 0.71, "r²SCAN+rVV10": 0.77, "optB88-vdW": 0.67, "RPBE": 0.66}}, {"step": "H2* → H2(g)", "times": "5/2", "rev-vdW-DF2": [0.52, 0.52, 9.1, 9.9, 10.5], "r²SCAN+rVV10": [0.69, 0.69, 7.3, 8.5, 9.3], "optB88-vdW": [0.44, 0.44, 9.9, 10.6, 11.1], "RPBE": [0.28, 0.28, 11.6, 12.0, 12.3], "log10_prefactor": 14.5}, {"step": "CCO* → CO* + C*", "rev-vdW-DF2": [-0.63, 0.38, 9.0, 9.6, 10.0], "r²SCAN+rVV10": [-0.81, 0.31, 9.7, 10.2, 10.6], "optB88-vdW": [-0.62, 0.43, 8.4, 9.2, 9.7], "RPBE": [-0.59, 0.44, 8.4, 9.1, 9.6], "bonds_at_the_saddle": "C–C 1.76 Å", "log10_prefactor": 13.0}, {"step": "CH* + C* → CHC*", "rev-vdW-DF2": [0.3, 1.35, -1.4, 1.1, 2.9], "r²SCAN+rVV10": [0.41, 1.48, -2.8, 0.0, 1.9], "optB88-vdW": [0.32, 1.36, -1.5, 1.1, 2.8], "RPBE": [0.26, 1.31, -0.9, 1.5, 3.2], "bonds_at_the_saddle": "C–C 2.12 Å", "log10_prefactor": 13.0}, {"step": "CHC* → C2* + H*", "rev-vdW-DF2": [0.48, 1.31, 0.7, 2.9, 4.5], "r²SCAN+rVV10": [0.42, 1.31, 0.7, 2.9, 4.5], "optB88-vdW": [0.52, 1.35, 0.3, 2.6, 4.2], "RPBE": [0.55, 1.37, 0.0, 2.4, 4.0], "bonds_at_the_saddle": "C–H 1.60 Å", "log10_prefactor": 14.4}, {"step": "C2* + O* → CCO*", "rev-vdW-DF2": [0.15, 2.1, -9.1, -5.2, -2.5], "r²SCAN+rVV10": [0.38, 2.34, -11.6, -7.3, -4.2], "optB88-vdW": [0.06, 2.11, -9.2, -5.3, -2.5], "RPBE": [-0.3, 2.02, -8.3, -4.5, -1.9], "bonds_at_the_saddle": "C–O 1.78 Å", "log10_prefactor": 13.3}]}, {"dose": "HCHO", "sum": "4 HCHO(g) + CCHC* → 2 C2H2(g) + 3 CO(g) + 5/2 H2(g) + O*", "steps": [{"step": "HCHO(g) → HCHO*", "times": "4", "rev-vdW-DF2": [-1.39, 0.0, 5.2, 5.1, 5.1], "r²SCAN+rVV10": [-1.61, 0.0, 5.2, 5.1, 5.1], "optB88-vdW": [-1.36, 0.0, 5.2, 5.1, 5.1], "RPBE": [-0.59, 0.0, 5.2, 5.1, 5.0]}, {"step": "CCHC* → CHC* + C*", "rev-vdW-DF2": [-0.33, 0.91, 4.3, 5.9, 7.1], "r²SCAN+rVV10": [-0.47, 0.86, 4.7, 6.3, 7.4], "optB88-vdW": [-0.3, 0.95, 3.9, 5.6, 6.8], "RPBE": [-0.27, 0.96, 3.7, 5.5, 6.7], "bonds_at_the_saddle": "C–C 1.90 Å", "log10_prefactor": 13.9}, {"step": "HCHO* → HCO* + H*", "times": "4", "rev-vdW-DF2": [-0.42, 0.13, 13.0, 13.1, 13.1], "r²SCAN+rVV10": [-0.5, 0.1, 13.0, 13.1, 13.1], "optB88-vdW": [-0.33, 0.21, 12.5, 12.7, 12.8], "RPBE": [-0.37, 0.14, 13.0, 13.1, 13.1], "bonds_at_the_saddle": "C–H 1.52 Å", "log10_prefactor": 14.2}, {"step": "HCO* → CH* + O*", "times": "4", "rev-vdW-DF2": [-1.34, 0.81, 4.7, 6.1, 7.2], "r²SCAN+rVV10": [-1.51, 0.89, 3.9, 5.5, 6.6], "optB88-vdW": [-1.33, 0.83, 4.5, 6.0, 7.1], "RPBE": [-1.19, 0.87, 4.0, 5.6, 6.7], "bonds_at_the_saddle": "C–O 1.78 Å", "log10_prefactor": 13.3}, {"step": "CHC* → C2* + H*", "values": "as above"}, {"step": "C2* + O* → CCO*", "values": "as above"}, {"step": "CCO* → CO* + C*", "values": "as above"}, {"step": "2 CH* → C2H2*", "times": "2", "rev-vdW-DF2": [0.42, 1.22, -0.2, 2.1, 3.7], "r²SCAN+rVV10": [0.53, 1.34, -1.6, 1.0, 2.7], "optB88-vdW": [0.45, 1.23, -0.4, 2.0, 3.6], "RPBE": [0.38, 1.17, 0.3, 2.5, 4.1], "bonds_at_the_saddle": "C–C 2.09 Å", "log10_prefactor": 12.8}, {"step": "C2H2* → C2H2(g)", "times": "2", "rev-vdW-DF2": [3.22, 3.22, -17.1, -11.2, -7.1], "r²SCAN+rVV10": [3.5, 3.5, -20.1, -13.7, -9.2], "optB88-vdW": [3.0, 3.0, -14.8, -9.3, -5.5], "RPBE": [2.42, 2.42, -8.7, -4.2, -1.1], "log10_prefactor": 17.1}, {"step": "C* + O* → CO*", "times": "2", "rev-vdW-DF2": [0.25, 2.28, -10.4, -6.1, -3.2], "r²SCAN+rVV10": [0.44, 2.51, -12.7, -8.1, -4.8], "optB88-vdW": [0.18, 2.3, -10.6, -6.3, -3.3], "RPBE": [-0.21, 2.21, -9.6, -5.5, -2.6], "bonds_at_the_saddle": "C–O 1.77 Å", "log10_prefactor": 13.9}, {"step": "CO* → CO(g)", "times": "3", "values": "as above"}, {"step": "2 H* → H2*", "times": "5/2", "rev-vdW-DF2": [0.71, 0.75, 5.9, 7.5, 8.5], "r²SCAN+rVV10": [0.77, 0.79, 5.4, 7.0, 8.2], "optB88-vdW": [0.67, 0.72, 6.4, 7.9, 8.9], "RPBE": [0.66, 0.7, 6.5, 7.9, 9.0], "bonds_at_the_saddle": "H–H 1.18 Å", "log10_prefactor": 14.1}, {"step": "H2* → H2(g)", "times": "5/2", "values": "as above"}]}]}, "competing_reactions": {"fastest_steps_of_each_reactant_and_ligand": {"Ru(CH2CHCHCH2)(CO)3*": [{"step": "Ru(CH2CHCHCH2)(CO)3* → Ru(CH2CHCHCH)(CO)3* + H*", "values": "as above"}, {"step": "Ru(CH2CHCHCH2)(CO)3* → Ru(CO)3* + CH2CHCHCH2*", "rev-vdW-DF2": [-0.12, 0.32, 9.9, 10.5, 10.9], "r²SCAN+rVV10": [-0.14, 0.38, 9.2, 10.0, 10.5], "optB88-vdW": [-0.05, 0.28, 10.3, 10.8, 11.2], "RPBE": [-0.18, 0.3, 10.1, 10.6, 11.0], "bonds_at_the_saddle": "Ru–C 2.33 Å", "log10_prefactor": 13.3}, {"step": "Ru(CH2CHCHCH2)(CO)3* → Ru(CH2CHCHCH2)(CO)2* + CO*", "rev-vdW-DF2": [0.14, 0.7, 6.7, 8.0, 8.9], "r²SCAN+rVV10": [0.19, 0.76, 6.1, 7.5, 8.5], "optB88-vdW": [0.03, 0.7, 6.7, 8.0, 8.9], "RPBE": [-0.37, 0.67, 7.0, 8.2, 9.1], "bonds_at_the_saddle": "Ru–C 2.83 Å", "log10_prefactor": 14.2}, {"step": "Ru(CH2CHCHCH2)(CO)3* → Ru(CH2CHCHCH2)(CO)3(g)", "rev-vdW-DF2": [4.23, 4.23, -26.1, -18.2, -12.6], "r²SCAN+rVV10": [4.88, 4.88, -33.1, -23.9, -17.5], "optB88-vdW": [4.0, 4.0, -23.8, -16.2, -10.9], "RPBE": [1.61, 1.61, 1.8, 4.8, 7.0], "log10_prefactor": 19.0}], "HCHO*": [{"step": "HCHO* → HCO* + H*", "values": "as above"}, {"step": "HCHO* → CH2* + O*", "rev-vdW-DF2": [-1.17, 0.83, 5.0, 6.5, 7.6], "r²SCAN+rVV10": [-1.35, 0.89, 4.5, 6.0, 7.2], "optB88-vdW": [-1.08, 0.82, 5.2, 6.7, 7.7], "RPBE": [-1.02, 0.85, 4.9, 6.4, 7.5], "bonds_at_the_saddle": "C–O 2.03 Å", "log10_prefactor": 13.8}, {"step": "HCHO* → HCHO(g)", "rev-vdW-DF2": [1.39, 1.39, 3.1, 5.5, 7.2], "r²SCAN+rVV10": [1.61, 1.61, 0.8, 3.6, 5.6], "optB88-vdW": [1.36, 1.36, 3.5, 5.8, 7.4], "RPBE": [0.59, 0.59, 11.7, 12.6, 13.1], "log10_prefactor": 17.8}], "CH2CHCHCH2*": [{"step": "CH2CHCHCH2* → CH2CHCHCH* + H*", "rev-vdW-DF2": [-0.31, 0.34, 10.3, 10.8, 11.1], "r²SCAN+rVV10": [-0.34, 0.34, 10.3, 10.7, 11.1], "optB88-vdW": [-0.27, 0.37, 9.9, 10.5, 10.9], "RPBE": [-0.28, 0.36, 10.0, 10.6, 11.0], "bonds_at_the_saddle": "C–H 1.56 Å", "log10_prefactor": 13.7}, {"step": "CH2CHCHCH2* → CH2CHCHCH2(g)", "rev-vdW-DF2": [2.5, 2.5, -8.7, -4.0, -0.8], "r²SCAN+rVV10": [2.91, 2.91, -13.0, -7.6, -3.8], "optB88-vdW": [2.27, 2.27, -6.2, -2.0, 1.0], "RPBE": [1.01, 1.01, 7.2, 9.1, 10.4], "log10_prefactor": 18.0}], "CO*": [{"step": "CO* → CO(g)", "values": "as above"}, {"step": "CO* → C* + O*", "rev-vdW-DF2": [-0.25, 2.03, -8.7, -5.1, -2.5], "r²SCAN+rVV10": [-0.44, 2.07, -9.1, -5.4, -2.8], "optB88-vdW": [-0.18, 2.13, -9.8, -5.9, -3.2], "RPBE": [0.21, 2.42, -12.9, -8.5, -5.4], "bonds_at_the_saddle": "C–O 1.77 Å", "log10_prefactor": 12.8}]}, "the_precursor_alone": {"about": "One dose and purge of the precursor on the clean face at 400 °C, in rev-vdW-DF2's simulation.", "gases_given_off_less_taken_up_per_nm2": {"CO(g)": 12, "H2(g)": 9.3, "Ru(CH2CHCHCH2)(CO)3(g)": -4.0, "CH2CHCHCH2(g)": 0.0082}, "left_on_each_nm2": {"CCHC*": 5.3}, "one_of_its_routes": "Ru(CH2CHCHCH2)(CO)3(g) → Ru(s) + 4/3 CCHC* + 3 CO(g) + 7/3 H2(g)", "steps": [{"step": "Ru(CH2CHCHCH2)(CO)3(g) → Ru(CH2CHCHCH2)(CO)3*", "values": "as above"}, {"step": "Ru(CH2CHCHCH2)(CO)3* → Ru(CH2CHCHCH)(CO)3* + H*", "values": "as above"}, {"step": "Ru(CH2CHCHCH)(CO)3* → Ru(CO)3* + CH2CHCHCH*", "values": "as above"}, {"step": "Ru(CO)3* → Ru(CO)2* + CO*", "values": "as above"}, {"step": "CH2CHCHCH* → CHCHCHCH* + H*", "values": "as above"}, {"step": "Ru(CO)2* → Ru(CO)* + CO*", "values": "as above"}, {"step": "CHCHCHCH* → CHCHCHC* + H*", "values": "as above"}, {"step": "CHCHCHC* → CHCHC* + CH*", "values": "as above"}, {"step": "CHCHC* → CCHC* + H*", "values": "as above"}, {"step": "Ru(CO)* → Ru* + CO*", "values": "as above"}, {"step": "CO* → CO(g)", "times": "3", "values": "as above"}, {"step": "CH* → C* + H*", "times": "1/3", "rev-vdW-DF2": [0.05, 0.84, 5.2, 6.6, 7.6], "r²SCAN+rVV10": [-0.04, 0.82, 5.4, 6.8, 7.8], "optB88-vdW": [0.11, 0.9, 4.6, 6.1, 7.2], "RPBE": [0.12, 0.9, 4.7, 6.2, 7.2], "bonds_at_the_saddle": "C–H 1.62 Å", "log10_prefactor": 14.1}, {"step": "2 CH* → C2H2*", "times": "1/3", "values": "as above"}, {"step": "C2H2* → CHC* + H*", "times": "1/3", "rev-vdW-DF2": [-0.07, 0.68, 7.3, 8.3, 9.1], "r²SCAN+rVV10": [-0.15, 0.65, 7.6, 8.6, 9.4], "optB88-vdW": [-0.02, 0.73, 6.7, 7.9, 8.8], "RPBE": [-0.01, 0.74, 6.6, 7.8, 8.7], "bonds_at_the_saddle": "C–H 1.59 Å", "log10_prefactor": 14.3}, {"step": "CHC* + C* → CCHC*", "times": "1/3", "rev-vdW-DF2": [0.33, 1.23, 0.0, 2.3, 3.9], "r²SCAN+rVV10": [0.47, 1.34, -1.1, 1.4, 3.1], "optB88-vdW": [0.3, 1.25, -0.1, 2.2, 3.8], "RPBE": [0.27, 1.23, 0.1, 2.3, 3.9], "bonds_at_the_saddle": "C–C 1.90 Å", "log10_prefactor": 13.1}, {"step": "2 H* → H2*, with no saddle by assumption", "times": "7/3", "values": "as above"}, {"step": "H2* → H2(g)", "times": "7/3", "values": "as above"}, {"step": "Ru* → Ru(s)", "values": "as above"}]}, "by_thermodynamics": {"about": "Each reactant's most favourable overall reaction by itself or with the film, whatever its rate, among the calculated solids and this network's gases, by rev-vdW-DF2's free energy at 300 °C.", "Ru(CH2CHCHCH2)(CO)3": {"reaction": "Ru(CH2CHCHCH2)(CO)3(g) → Ru(s) + 4 C(s) + 3/2 CO2(g) + 3/2 CH4(g)", "electronic energy, and free energy at 200, 300 and 400 °C with each gas at 1 bar, in eV": {"rev-vdW-DF2": [-3.34, -4.27, -4.46, -4.63], "r²SCAN+rVV10": [-3.41, -4.34, -4.52, -4.7], "optB88-vdW": [-3.26, -4.19, -4.38, -4.55], "RPBE": [-2.63, -3.57, -3.75, -3.92]}, "agreement": "The functionals agree on the sign at 300 °C, where they differ by up to 0.77 eV, or 18% of its mean size."}, "HCHO": {"reaction": "HCHO(g) → 1/2 CO2(g) + 1/2 CH4(g)", "electronic energy, and free energy at 200, 300 and 400 °C with each gas at 1 bar, in eV": {"rev-vdW-DF2": [-1.35, -1.21, -1.19, -1.17], "r²SCAN+rVV10": [-1.45, -1.31, -1.29, -1.28], "optB88-vdW": [-1.33, -1.19, -1.17, -1.15], "RPBE": [-1.36, -1.22, -1.21, -1.19]}, "agreement": "The functionals agree on the sign at 300 °C, where they differ by up to 0.12 eV, or 10% of its mean size."}}, "decomposition_in_the_gas": {"method": "Single points in Gaussian bases in our DFT code, on PBE0-D3(BJ) structures, for the single steps that a search with the learned potential OrbMol-v2 found likeliest. Saddles have transition-state theory's rates, and bonds that break without one a ceiling, from rejoining at every collision. The rates are for 10 Pa of the vapour in 100 Pa of N2, and are forward ones alone, so less is lost where the products rejoin. Surfaces, chains and routes of several steps aren't counted, and can be far faster. Against 5 measured rates of silanes' and aluminium alkyls' eliminations at high pressure, the rates were off by a mean factor of 18.1 in ωB97M-V, 19.8 in PBE0-D3(BJ) and 86.0 in r²SCAN-D4. As free-energy barriers, in ωB97M-V, 8 differences between them of over 0.2 eV (0.68 on average) were 29% off, and 100% had the right sign. So ωB97M-V missed our pass mark (tenfold, with differences under 50% off and 85% right in sign). No transition metal's rate was checked, nor the slowing at low pressure. These rates aren't in the simulation.", "Ru(CH2CHCHCH2)(CO)3": {"fastest_at_400_°C": "Ru(CH2CHCHCH2)(CO)3 → Ru(CH2CHCHCH2)(CO)2 + CO", "log10 of a ceiling on the calculated channels' forward rate per second at 200, 300 and 400 °C": {"ωB97M-V": [0.9, 3.8, 5.4], "PBE0-D3(BJ)": [-1.2, 2.2, 4.4], "r²SCAN-D4": [-1.7, 1.8, 4.2], "ωB97M(2)": [-0.8, 2.5, 4.7], "CCSD(T)": [0.4, 3.5, 5.2]}}, "HCHO": {"fastest_at_400_°C": "HCHO → CO + H2", "log10 of the calculated channels' forward rate per second at 200, 300 and 400 °C": {"ωB97M-V": [-27.2, -20.6, -16.0], "PBE0-D3(BJ)": [-26.6, -20.1, -15.5], "r²SCAN-D4": [-25.1, -18.9, -14.5], "ωB97M(2)": [-28.1, -21.3, -16.5], "CCSD(T)": [-27.1, -20.5, -15.9]}}}}, "simulated_growth": {"about": "Simulated every 25 °C. Growth is the metal's atoms a nm² in the last cycle, and counts from 0.15. It's unlimited, as in chemical vapour deposition, if it's over 30 or if a dose of the precursor by itself still deposits over a quarter as much after 200 to 1,900 s of it, on the shared steps, which lack any traps or routes that this cycle's add. That deposit may then still be changing, by tenfold or more. What one reactant deposits otherwise is named at about that share, and etching is a net loss of the metal. Such rates assume an endless supply of gas. Self-limited growth needn't be saturated, since the cycle may clear the residues that stop a reactant by itself. A window is where growth is self-limited, the metal's share of the deposit is within 9 at.% of the film's, the precursor doesn't go on depositing with its residues, and no foreign solid is named. One is named only if it's favoured at the end of every dose (in unlimited growth, of the precursor's), among the elements and the incomplete set of compounds, nearly all binary, that were calculated. The face also has to hold over one atom a nm² of each of its foreign elements, even if only in whole ligands, so a solid may be favoured within a window too. Of several, the one that gains most for each of its atoms is named, though another may be more stable. All four functionals put every checked deposition from a halide, a carbonyl or RuO4 too far uphill, by about half of its enthalpy's mean size, so a lack of growth, or etching, may be false even where they agree.", "doubt": "As the precursor lands, a ligand already lets go of much of its hold on the metal, so its binding includes that, and its first barriers aren't those of the whole molecule. Whether a search finds such a form is partly chance, and can make similar precursors' binding differ by over 2 eV. The precursor's carbon has no sink in the model's main runs, so any that stays shuts the face, and limits the growth by assumption. A lack of deposition by the precursor alone, or a window's upper end, is therefore no sign that it's stable. In the other limit, if its carbon can also become graphite with no barrier, which may be too easy, the precursor alone first goes on depositing at 250 °C in rev-vdW-DF2. Only bare C atoms and chains become graphite, so any other fragments can jam the face, and delay that by over 100 K.", "rev-vdW-DF2": {"outcomes": {"50 to 425 °C": "no growth of Ru, with solid C favoured", "450 to 625 °C": "self-limited growth, with solid C favoured", "650 °C": "self-limited growth, with solid C favoured; the precursor by itself deposits more if its residues can form RuC (which is unstable to its elements at 300 °C, and so stands for an impure film)"}, "°C": [100, 150, 200, 250, 300, 350, 400], "Ru in a cycle": [0, 0, 0, 0, 0.014, 0.019, 0.045], "Ru from the precursor alone, with no sink for its carbon": [0, 0, 0, 0, 0, 0, 0], "Ru from the precursor alone, if its residues can form solids, and its carbon graphite, with no barrier": [0.025, 0, 0, 5.3, 5.7, 14, 120], "C left in broken ligands by its first dose": [8.1, 15, 16, 16, 16, 16, 16], "at_400_°C_where_the_cycles_give_no_growth": {"left_on_each_nm2": {"CCHC*": 5.2, "O*": 3.9}, "most_limiting_step": "C2* + O* → CCO*, in the dose and purge of Ru(CH2CHCHCH2)(CO)3. Its barrier on the bare face is 2.10 eV. Made ten times faster both ways, it raises the growth a few cycles later from 0.045 to 0.15, the most of 30 tried that pile up no residue. Over the last 20 of 200 more cycles the mean growth is 0.15 with that haste, and 0.045 without."}}, "r²SCAN+rVV10": {"outcomes": {"50 °C": "no growth of Ru", "75 to 475 °C": "no growth of Ru, with solid C favoured", "500 to 650 °C": "self-limited growth, with solid C favoured"}, "°C": [100, 150, 200, 250, 300, 350, 400], "Ru in a cycle": [0, 0, 0, 0, 0.0086, 0.1, 0.11], "Ru from the precursor alone, with no sink for its carbon": [0.024, 0, 0, 0, 0, 0, 0], "Ru from the precursor alone, if its residues can form solids, and its carbon graphite, with no barrier": [0.024, 0, 0, 5.3, 5.4, 7.7, 42], "C left in broken ligands by its first dose": [7.7, 11, 16, 16, 16, 16, 16], "at_400_°C_where_the_cycles_give_no_growth": {"left_on_each_nm2": {"CCHC*": 5.1, "O*": 4.0, "C*": 0.17}, "most_limiting_step": "CH2CH* + H* → C2H4*, in the dose and purge of HCHO. Its barrier on the bare face is 0.62 eV. Made ten times faster both ways, it raises the growth a few cycles later from 0.11 to 0.92, the most of 34 tried that pile up no residue. Over the last 20 of 200 more cycles the mean growth is 0.92 with that haste, and 0.11 without."}}, "optB88-vdW": {"outcomes": {"50 to 400 °C": "no growth of Ru, with solid C favoured", "425 to 575 °C": "self-limited growth, with solid C favoured", "600 °C": "self-limited growth, with solid C favoured; the precursor by itself deposits more if its residues can form RuC (which is unstable to its elements at 300 °C, and so stands for an impure film)", "625 to 650 °C": "unlimited growth, with solid C favoured; the precursor by itself deposits more if its residues can form RuC (which is unstable to its elements at 300 °C, and so stands for an impure film)"}, "°C": [100, 150, 200, 250, 300, 350, 400], "Ru in a cycle": [0, 0, 0, 0, 0.045, 0.083, 0.11], "Ru from the precursor alone, with no sink for its carbon": [0, 0, 0, 0, 0, 0, 0], "Ru from the precursor alone, if its residues can form solids, and its carbon graphite, with no barrier": [0, 0.007, 0, 5.1, 5.5, 10, 80], "C left in broken ligands by its first dose": [8.6, 15, 15, 16, 16, 16, 16], "at_400_°C_where_the_cycles_give_no_growth": {"left_on_each_nm2": {"CCHC*": 5.0, "O*": 3.9, "C*": 0.15}, "most_limiting_step": "C2H2* → C2H2(g), in the dose and purge of HCHO. Its barrier on the bare face is 3.00 eV. Made ten times faster both ways, it raises the growth a few cycles later from 0.11 to 0.26, the most of 30 tried that pile up no residue. Over the last 20 of 200 more cycles the mean growth is 0.26 with that haste, and 0.11 without."}}, "RPBE": {"outcomes": {"50 to 425 °C": "no growth of Ru, with solid C favoured", "450 to 650 °C": "self-limited growth, with solid C favoured"}, "°C": [100, 150, 200, 250, 300, 350, 400], "Ru in a cycle": [0, 0, 0, 0, 0, 0.019, 0.066], "Ru from the precursor alone, with no sink for its carbon": [0, 0, 0.007, 0, 0, 0, 0], "Ru from the precursor alone, if its residues can form solids, and its carbon graphite, with no barrier": [0, 0, 1.3, 5.3, 68, 990, 8400], "still_changing_in_the_last_cycle": "125 °C", "C left in broken ligands by its first dose": [12, 12, 12, 13, 16, 16, 15], "at_400_°C_where_the_cycles_give_no_growth": {"left_on_each_nm2": {"CCHC*": 5.0, "C*": 0.2, "C2*": 0.09, "O*": 0.079}, "most_limiting_step": "C2H2* → C2H2(g), in the dose and purge of HCHO. Its barrier on the bare face is 2.42 eV. Made ten times faster both ways, it raises the growth a few cycles later from 0.066 to 0.34, the most of 17 tried that pile up no residue. Over the last 20 of 200 more cycles the mean growth is 0.34 with that haste, and 0.066 without."}}, "rev-vdW-DF2, if every adsorbate crowds every other": {"50 °C": "no growth of Ru", "75 to 525 °C": "no growth of Ru, with solid C favoured", "550 to 575 °C": "self-limited growth, with solid C favoured", "600 to 650 °C": "unlimited growth, with solid C favoured; the precursor by itself deposits more if its residues can form RuC (which is unstable to its elements at 300 °C, and so stands for an impure film)"}}, "one_simulated_cycle": {"about": "Cycle 3 of rev-vdW-DF2's simulation at 450 °C, on each nm². Only the largest amounts are given.", "doses": [{"dose": "Ru(CH2CHCHCH2)(CO)3", "gases_given_off_less_taken_up": {"CO(g)": 1.9, "H2(g)": 0.92, "Ru(CH2CHCHCH2)(CO)3(g)": -0.36}, "left_after_its_purge": {"CCHC*": 4.9, "O*": 2.0, "C*": 0.26, "C2*": 0.086}}, {"dose": "HCHO", "gases_given_off_less_taken_up": {"HCHO(g)": -130000, "H2(g)": 130000, "CO(g)": 130000, "CO2(g)": 2.1, "C2H2(g)": 1.8, "H2O(g)": 0.027}, "left_after_its_purge": {"CCHC*": 4.6, "O*": 2.8, "C*": 0.45, "C2*": 0.12}}]}, "simulated_window_up_to_400_°C": {"rev-vdW-DF2": "none", "r²SCAN+rVV10": "none", "optB88-vdW": "none", "RPBE": "none", "agreement": "No functional has one.", "rev-vdW-DF2, if every adsorbate crowds every other": "none"}}